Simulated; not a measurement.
{"formula": "SrYAgSe2S", "space_group": "Cmcm", "property": "relaxed structure and formation energy", "method": {"name": "r²SCAN", "program": "dft", "known_error": "On compounds other than oxides and halides in our tests, it missed measured formation enthalpies by 0.06 eV per atom and volumes by 1.6% on average. Its competing phases and elements may have used any of our builds. Put on one zero, their energies agreed within 0.13 meV per atom in nine of ten, but about one magnetic run in fifty ended in another state."}, "notes": ["A learned potential took the relaxation's first steps, and DFT finished it. No distortion of lower symmetry was looked for, except any that an order of spins or orbitals brings, so the crystal may be unstable against one.", "The hull is built from a list of measured and predicted phases of these elements, in the same method. Most of those were relaxed by a learned potential and then loosely by DFT, which in a few left the potential's cell as it was.", "In our tests the cohesive energies of 22 transition metals missed by 0.4 eV per atom on average, and a compound carries its elements' errors in proportion.", "Our list of phases has no other structure of this formula, so none was compared.", "r²SCAN puts Cu's and Ag's filled d levels too high, so such a compound's gap is typically 0.6 to 1.1 eV too narrow, and can close."], "values": {"formation_energy_eV_per_atom": -1.793, "energy_above_hull_meV_per_atom": 19, "cohesive_energy_eV_per_atom": 4.59, "band_gap_eV": 1.84, "gap_is_direct": false, "least_direct_gap_eV": 2.18, "density_g_per_cm3": 5.33, "volume_Å3_per_atom": 24.63, "magnetic_order": "none", "dimensions_of_bonding": 3, "is_polar": false, "nearest_neighbours_Å": {"Ag–S": 2.54, "Ag–Se": 2.6, "Y–S": 2.84, "Sr–S": 3.02}, "neighbours": {"Ag": "2 S at 2.54 Å, 2 Se at 2.60 Å and 4 Y at 3.35 Å [AgS₂Se₂ tetrahedron, angles 103 to 111°]", "Sr": "2 S at 3.02 Å and 6 Se (4 at 3.31 and 2 at 3.44 Å)", "Y": "2 S at 2.84 Å, 4 Se at 2.91 Å and 4 Ag at 3.35 Å [YS₂Se₄ octahedron, angles 85 to 95°]", "Se": "1 Ag at 2.60 Å, 2 Y at 2.91 Å and 3 Sr (2 at 3.31 and 1 at 3.44 Å)", "S": "2 Ag at 2.54 Å (110° apart), 2 Y at 2.84 Å and 2 Sr at 3.02 Å"}, "shortest_distances_of_other_pairs_Å": {"Ag–Sr": 3.65}, "lowest_mixture_of_other_formulas": [{"formula": "SrYAgSe3", "space_group": "P2_1/m", "share_of_atoms": 0.5, "formation_energy_eV_per_atom": -1.759, "structure_is_from": "Alexandria"}, {"formula": "SrY2S4", "space_group": "Pnma", "share_of_atoms": 0.292, "formation_energy_eV_per_atom": -2.462, "structure_is_from": "the Materials Project"}, {"formula": "Ag2Se", "space_group": "P2_12_12_1", "share_of_atoms": 0.125, "formation_energy_eV_per_atom": -0.132, "structure_is_from": "the Materials Project"}, {"formula": "SrSe", "space_group": "Fm-3m", "share_of_atoms": 0.083, "formation_energy_eV_per_atom": -2.376, "structure_is_from": "the Materials Project"}], "energy_above_that_mixture_meV_per_atom": 19}, "structure": {"cell": {"a": 4.161, "b": 13.646, "c": 10.41}, "sites": [["Ag", "4c", 0, 0.4753, 0.25], ["Sr", "4c", 0, 0.7426, 0.25], ["Y", "4a", 0, 0, 0], ["Se", "8f", 0, 0.3572, 0.0538], ["S", "4c", 0, 0.0826, 0.25]], "relaxed_in": "r²SCAN", "before_relaxation": {"source": "a calculated one from the Open Quantum Materials Database", "space_group": "Cmcm", "cell": {"a": 4.167, "b": 13.736, "c": 10.449}, "sites": [["Ag", "4c", 0, 0.4744, 0.25], ["Sr", "4c", 0, 0.7416, 0.25], ["Y", "4a", 0, 0, 0], ["Se", "8f", 0, 0.3562, 0.0531], ["S", "4c", 0, 0.0827, 0.25]]}}, "notes_on_the_results": {"notes": ["Through its 2 Se and 2 S, Ag shares edges with 3 Sr and 4 Y, and corners with 2 Ag (Ag–S–Ag 110°) and 4 Sr. Through its 6 Se and 2 S, Sr shares faces with 2 Sr, edges with 3 Ag, 4 Sr and 6 Y, and corners with 4 Ag and 4 Y. Through its 4 Se and 2 S, Y shares edges with 4 Ag, 6 Sr and 2 Y, and corners with 4 Sr and 2 Y (Y–S–Y 133°).", "The formation energy is relative to fcc Ag, fcc Sr (ferromagnetic in r²SCAN, unlike the real metal; the moments lower that metal by about 8 meV per Sr atom), hcp Y (ferromagnetic in r²SCAN, unlike the real metal; the moments lower that metal by about 40 meV per Y atom), trigonal Se and orthorhombic S₈.", "No moments survive from a start with parallel spins.", "The band gap is indirect, from Γ to the zone-boundary point k = (0, 1, 0). The least direct gap lies at the zone-boundary point k = (0, 1, 0). Here k is in the reciprocal axes of the conventional cell."]}, "run_times": {"relaxation_and_ground_state": ["The learned potential PET-MAD, first guess at the structure, which DFT may not use (12 atoms): 15 s on 4 vCPUs (AMD EPYC).", "r²SCAN single point, 2 runs (12 atoms): 18 s (144 k-points) and 24 s (48 k-points, spin-polarised) on 4 vCPUs (AMD EPYC).", "r²SCAN relaxation (12 atoms, 48 k-points, 5 steps): 24 s on 4 vCPUs (AMD EPYC).", "r²SCAN single point with band energies, 2 runs (12 atoms, 48 k-points): 14 s (bands at 8 k-points) and 23 s (bands at 52 k-points) on 4 vCPUs (AMD EPYC).", "Together these used 7.9 vCPU-minutes."]}}